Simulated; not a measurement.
{"material": "amorphous SiO₂/largely crystalline HfO₂ with an oxide layer of Al", "family": "dipole layers between amorphous silica and largely crystalline hafnia", "design": {"dopant": "Al", "codopant": null, "share": 50}, "added_cations_1e14_per_cm2": {"Al": 7.26}, "method": "Learned potentials made this structure. NEP89 quenched the two films, and PET-MAD relaxed them, and then, with every mass set to 25 u, melted the middle of the stack at 5000 K, held it at 3200 K for 4.5 ps, cooled it to 1400 K in 9 ps and then to 100 K, and relaxed it. r²SCAN at 500 eV (PAW, Γ point, dipole correction) then relaxed it for up to 12 steps, towards 0.12 eV/Å. Atoms tagged 0 stayed where the potentials put them, and those tagged 2 moved as one body. The undoped stacks' and crystalline oxides' values were calculated beforehand in the DFT code, with the same PAW files. A threshold shift is the vacuum step of a blank, which is the same stack with a layer of HfO₂, less this stack's.", "check_against_measurements": "This method missed its check: for six elements, differences between mean shifts were 0.32 V off, where 0.25 was allowed and predicting no change gives 0.44. That supports a large change's direction, and not its size. The other quantities are unchecked. Measured with Al alone, in other stacks: +40 mV for each 10¹⁴/cm² (Suarez-Segovia et al., IEEE Electron Device Letters), and +0.12 V for 0.56 nm of its oxide (Zheng et al., IEEE Transactions on Electron Devices, 2022).", "limits": "There is no silicon channel, gate metal or fixed charge, and the layer was put at the interface by hand. The potentials have no explicit long-range electrostatics. PET-MAD's energies favour large dipoles more than r²SCAN's do, so it probably exaggerates differences between layers. The slab's free faces can set its gap. The melt's height is fixed by an assumed volume for each oxide, which the added thickness mostly repeats.", "note": "This is one small glass. Its step scatters from glass to glass by 0.6 to 1.2 V, depending on the layer, so only the mean of many is a prediction. A state's shares are as the DFT code divides it among the atoms, and another division would give other shares.", "zero_of_the_shifts": "The blank only adds HfO₂ to HfO₂, which should shift nothing, yet its vacuum step lies 0.26 ± 0.05 V from that of the stack with no layer, for an unknown cause. So the zero of these shifts is unsure by about that much, and those from the blank were mostly more negative than the measured ones.", "threshold_shift_of_all_cells_V": {"mean": 0.183, "standard_error": 0.08, "cells": 128, "mean_from_the_stack_with_no_layer": 0.448}, "r2SCAN": {"vacuum_step_hafnia_less_silica_eV": -2.677, "slab_gap_eV": 3.492, "highest_filled_state_shares": {"Si": 0.02, "O": 0.95, "Hf": 0.0, "Al": 0.02}, "lowest_empty_state_shares": {"Si": 0.0, "O": 0.4, "Hf": 0.6, "Al": 0.0}, "threshold_shift_V": 0.595, "largest_force_left_eV_per_angstrom": 0.105, "dopants": {"Al": {"effective_coordination_number": 4.0, "oxygen_bond_angstrom": 1.781, "share_of_its_oxygens_on_Si": 0.74, "share_of_its_oxygens_on_Hf": 0.22}}, "Si_O_Si_bridges": 38, "oxygens_on_one_Si": 20, "O_O_bonds": 0}, "structure_from_the_learned_potentials": {"cell_angstrom": [10.5, 10.5, 28.0], "elements": "Si Si Si O O Si O Si O O O O O Si O Si O Si O O O Si O O Si O O O O O Si Si Si O Si Si O Si O O O O Si O Si O O O O O Si Si O O O Si Si O O O Si O O Si O O O O O O O O Hf O O O Hf O O O O O O O O O O O Hf Hf O O O O Hf O Hf Hf Hf Hf Hf O O O O Hf O Hf O Hf Hf O O O O Hf O O Hf O Hf Hf Hf O O Hf Hf O Hf Hf O O O O Hf O O O O O O O O O Al O Al Al O Al Al O Al Al Al O O O O O O O O O", "tags": "10000010011110101010001000001111110011000001101000111111111011110110100012221221221222211111122111212121121212221121112221122111221221211122122111111111111111111111", "positions_angstrom": [[5.54, 6.132, 15.466], [4.351, 6.326, 8.586], [2.448, 8.462, 7.737], [2.838, 4.144, 5.897], [7.627, 9.33, 5.039], [5.653, 1.527, 7.486], [5.164, 0.748, 8.78], [7.677, 0.293, 5.733], [6.146, 0.677, 6.167], [9.36, 4.145, 12.618], [0.914, 5.721, 9.777], [3.893, 6.23, 10.121], [5.59, 6.133, 12.168], [7.079, 5.138, 5.839], [0.54, 0.581, 11.1], [1.261, 4.443, 6.146], [4.34, 3.804, 11.263], [0.442, 7.311, 6.087], [4.438, 9.496, 10.608], [1.574, 8.473, 6.353], [0.241, 3.421, 5.345], [9.214, 2.897, 5.662], [8.208, 7.419, 12.289], [8.537, 1.519, 5.003], [8.112, 7.9, 5.669], [5.745, 7.101, 8.427], [7.882, 7.853, 7.29], [10.353, 6.924, 7.538], [1.398, 3.082, 10.151], [5.971, 8.962, 12.687], [0.413, 7.121, 9.13], [9.407, 0.562, 10.823], [8.63, 7.984, 10.873], [9.505, 3.891, 9.923], [7.291, 6.694, 8.279], [4.309, 4.074, 6.575], [8.872, 1.793, 11.713], [5.962, 3.064, 14.822], [3.362, 9.729, 8.085], [4.557, 2.524, 6.888], [8.149, 4.062, 5.278], [8.451, 0.153, 7.151], [8.473, 1.536, 8.02], [10.12, 7.736, 10.372], [3.937, 10.444, 9.42], [7.405, 5.312, 7.431], [1.51, 8.295, 9.018], [3.285, 7.091, 7.651], [7.002, 2.208, 8.089], [9.685, 7.836, 5.235], [4.994, 10.063, 12.082], [8.727, 3.414, 11.335], [7.857, 7.027, 9.746], [8.237, 6.535, 17.425], [10.426, 2.869, 17.476], [1.147, 8.558, 15.168], [1.724, 1.674, 10.882], [9.254, 1.108, 9.323], [1.185, 9.686, 14.066], [4.376, 4.826, 8.01], [4.352, 5.479, 11.453], [2.434, 4.087, 14.447], [2.294, 2.01, 12.452], [0.52, 4.211, 9.354], [0.984, 4.418, 7.766], [3.733, 10.213, 13.076], [7.496, 3.051, 14.44], [9.368, 2.627, 7.26], [10.102, 8.118, 15.716], [7.318, 6.586, 5.105], [1.026, 5.926, 5.509], [5.529, 4.662, 5.65], [1.263, 9.936, 18.9], [3.805, 6.424, 21.175], [6.292, 1.178, 22.934], [3.805, 9.923, 21.177], [6.557, 2.852, 18.909], [6.334, 6.424, 20.977], [1.087, 6.42, 20.998], [4.916, 2.862, 17.742], [6.291, 4.675, 22.931], [3.493, 1.17, 22.995], [2.858, 6.31, 17.454], [8.732, 8.172, 22.997], [1.047, 4.67, 22.954], [6.292, 8.18, 22.927], [9.061, 2.917, 21.183], [5.529, 4.482, 15.675], [6.378, 9.979, 18.832], [3.832, 8.105, 17.496], [7.669, 8.297, 19.149], [10.429, 4.696, 19.328], [6.681, 6.817, 14.634], [6.334, 9.931, 20.973], [2.344, 6.421, 22.578], [10.485, 1.188, 19.39], [1.354, 6.342, 18.882], [9.151, 4.598, 17.624], [10.179, 1.169, 21.478], [9.101, 1.213, 17.762], [7.585, 9.922, 22.562], [0.282, 6.016, 17.219], [1.088, 9.922, 20.997], [7.134, 3.586, 11.16], [2.432, 1.022, 18.439], [2.343, 2.919, 22.577], [10.406, 10.081, 17.447], [10.176, 4.668, 21.48], [9.362, 4.927, 15.432], [7.585, 6.422, 22.564], [2.344, 9.921, 22.578], [9.061, 9.92, 21.181], [2.476, 8.294, 18.974], [5.252, 1.101, 19.377], [6.336, 2.92, 20.975], [1.355, 2.835, 18.85], [5.187, 4.865, 19.288], [7.747, 1.155, 19.214], [7.584, 2.918, 22.564], [3.492, 8.171, 22.994], [4.923, 4.673, 21.458], [3.912, 4.619, 17.754], [6.698, 6.501, 18.872], [1.089, 2.915, 20.995], [3.807, 2.922, 21.179], [9.077, 8.414, 17.646], [3.966, 1.296, 16.849], [2.488, 4.544, 19.193], [4.922, 8.175, 21.456], [4.924, 1.173, 21.458], [2.601, 1.346, 15.242], [1.048, 8.172, 22.955], [8.731, 4.668, 22.995], [5.157, 8.139, 19.198], [10.177, 8.171, 21.48], [7.664, 4.672, 19.051], [7.922, 2.868, 17.321], [4.049, 6.571, 15.0], [1.048, 1.173, 22.955], [8.734, 1.168, 22.996], [10.433, 8.095, 19.208], [9.062, 6.421, 21.185], [3.491, 4.673, 22.993], [5.018, 3.163, 13.459], [3.295, 3.518, 12.88], [3.07, 5.394, 12.522], [10.334, 6.343, 15.536], [1.584, 2.836, 15.441], [4.783, 9.953, 17.292], [2.361, 0.456, 13.702], [5.766, 2.746, 11.764], [5.443, 6.576, 17.108], [2.707, 5.847, 14.188], [6.596, 7.369, 12.93], [9.188, 3.553, 14.251], [0.018, 2.548, 14.807], [2.258, 8.802, 16.328], [2.5, 3.205, 17.003], [8.62, 9.653, 10.938], [5.411, 1.753, 15.572], [7.854, 10.026, 17.283], [2.871, 1.004, 10.005], [5.609, 1.039, 11.762], [1.315, 6.887, 14.597]]}, "structure_after_r2SCAN": {"cell_angstrom": [10.5, 10.5, 28.0], "elements": "Si Si Si O O Si O Si O O O O O Si O Si O Si O O O Si O O Si O O O O O Si Si Si O Si Si O Si O O O O Si O Si O O O O O Si Si O O O Si Si O O O Si O O Si O O O O O O O O Hf O O O Hf O O O O O O O O O O O Hf Hf O O O O Hf O Hf Hf Hf Hf Hf O O O O Hf O Hf O Hf Hf O O O O Hf O O Hf O Hf Hf Hf O O Hf Hf O Hf Hf O O O O Hf O O O O O O O O O Al O Al Al O Al Al O Al Al Al O O O O O O O O O", "tags": "10000010011110101010001000001111110011000001101000111111111011110110100012221221221222211111122111212121121212221121112221122111221221211122122111111111111111111111", "positions_angstrom": [[5.343, 6.202, 15.348], [4.351, 6.326, 8.586], [2.448, 8.462, 7.737], [2.838, 4.144, 5.897], [7.627, 9.33, 5.039], [5.653, 1.527, 7.486], [5.143, 0.776, 8.794], [7.677, 0.293, 5.733], [6.146, 0.677, 6.167], [9.231, 4.216, 12.504], [0.82, 5.725, 9.794], [3.853, 6.298, 10.103], [5.541, 6.11, 12.152], [7.079, 5.138, 5.839], [0.486, 0.59, 11.119], [1.261, 4.443, 6.146], [4.238, 3.842, 11.18], [0.442, 7.311, 6.087], [4.34, 9.538, 10.612], [1.574, 8.473, 6.353], [0.241, 3.421, 5.345], [9.214, 2.897, 5.662], [8.159, 7.443, 12.287], [8.537, 1.519, 5.003], [8.112, 7.9, 5.669], [5.745, 7.101, 8.427], [7.882, 7.853, 7.29], [10.353, 6.924, 7.538], [1.297, 3.105, 10.146], [5.882, 8.981, 12.657], [0.388, 7.142, 9.128], [9.356, 0.574, 10.82], [8.603, 8.003, 10.867], [9.408, 3.896, 9.836], [7.291, 6.694, 8.279], [4.309, 4.074, 6.575], [8.796, 1.83, 11.663], [5.796, 3.132, 14.732], [3.362, 9.729, 8.085], [4.557, 2.524, 6.888], [8.149, 4.062, 5.278], [8.451, 0.153, 7.151], [8.473, 1.536, 8.02], [10.099, 7.798, 10.361], [3.893, 10.485, 9.403], [7.405, 5.312, 7.431], [1.515, 8.286, 9.022], [3.285, 7.091, 7.651], [7.002, 2.208, 8.089], [9.685, 7.836, 5.235], [4.895, 10.089, 12.082], [8.618, 3.438, 11.239], [7.855, 7.02, 9.75], [7.992, 6.645, 17.274], [10.158, 2.981, 17.33], [0.932, 8.642, 15.009], [1.646, 1.69, 10.83], [9.268, 1.097, 9.31], [0.992, 9.773, 13.907], [4.376, 4.826, 8.01], [4.29, 5.507, 11.41], [2.249, 4.155, 14.304], [2.22, 2.037, 12.392], [0.44, 4.228, 9.317], [0.984, 4.418, 7.766], [3.628, 10.215, 13.082], [7.322, 3.114, 14.319], [9.368, 2.627, 7.26], [9.886, 8.209, 15.552], [7.318, 6.586, 5.105], [1.026, 5.926, 5.509], [5.529, 4.662, 5.65], [0.999, 10.054, 18.726], [3.552, 6.538, 21.006], [6.039, 1.292, 22.765], [3.552, 10.038, 21.008], [6.302, 2.983, 18.741], [6.081, 6.538, 20.808], [0.834, 6.534, 20.829], [4.638, 2.983, 17.623], [6.038, 4.789, 22.762], [3.239, 1.284, 22.826], [2.611, 6.43, 17.311], [8.478, 8.286, 22.828], [0.793, 4.785, 22.785], [6.039, 8.294, 22.758], [8.808, 3.031, 21.014], [5.352, 4.556, 15.562], [6.127, 10.084, 18.657], [3.588, 8.21, 17.339], [7.417, 8.416, 18.977], [10.18, 4.812, 19.168], [6.523, 6.897, 14.586], [6.08, 10.045, 20.804], [2.09, 6.535, 22.409], [10.216, 1.294, 19.22], [1.111, 6.461, 18.72], [8.907, 4.715, 17.47], [9.926, 1.283, 21.308], [8.831, 1.328, 17.584], [7.331, 10.036, 22.393], [0.043, 6.124, 17.063], [0.835, 10.036, 20.828], [7.021, 3.578, 11.076], [2.168, 1.134, 18.282], [2.09, 3.034, 22.408], [10.142, 10.195, 17.272], [9.923, 4.783, 21.311], [9.145, 5.02, 15.284], [7.331, 6.536, 22.395], [2.09, 10.035, 22.409], [8.808, 10.034, 21.012], [2.218, 8.416, 18.812], [4.984, 1.202, 19.204], [6.083, 3.034, 20.806], [1.096, 2.953, 18.678], [4.942, 4.979, 19.13], [7.479, 1.273, 19.034], [7.331, 3.032, 22.394], [3.238, 8.285, 22.825], [4.67, 4.788, 21.289], [3.654, 4.731, 17.599], [6.457, 6.608, 18.715], [0.836, 3.029, 20.826], [3.554, 3.036, 21.01], [8.818, 8.532, 17.472], [3.753, 1.378, 16.731], [2.236, 4.661, 19.039], [4.669, 8.289, 21.287], [4.671, 1.288, 21.288], [2.413, 1.414, 15.131], [0.794, 8.287, 22.786], [8.477, 4.782, 22.826], [4.902, 8.241, 19.05], [9.924, 8.286, 21.311], [7.425, 4.787, 18.908], [7.655, 2.998, 17.163], [3.852, 6.628, 14.875], [0.795, 1.287, 22.786], [8.481, 1.282, 22.827], [10.17, 8.217, 19.04], [8.808, 6.535, 21.016], [3.237, 4.787, 22.824], [4.859, 3.21, 13.377], [3.163, 3.58, 12.774], [2.975, 5.452, 12.425], [10.114, 6.437, 15.375], [1.396, 2.908, 15.273], [4.558, 10.038, 17.138], [2.229, 0.499, 13.595], [5.642, 2.771, 11.694], [5.201, 6.659, 16.975], [2.508, 5.916, 14.049], [6.522, 7.396, 12.871], [9.004, 3.628, 14.123], [-0.185, 2.621, 14.698], [2.022, 8.911, 16.182], [2.235, 3.324, 16.85], [8.56, 9.673, 10.949], [5.246, 1.84, 15.517], [7.59, 10.137, 17.115], [2.796, 1.043, 9.942], [5.507, 1.067, 11.781], [1.122, 6.97, 14.464]]}, "run_times": ["melt and quench of 2 cells with the learned potential PET-MAD, 64 runs (164 atoms): 2,243 to 5,578 s each on 4 vCPUs (AMD EPYC, Intel Xeon).", "r²SCAN relaxation, 128 runs (164 atoms): 92 to 671 s each on 16 vCPUs (AMD EPYC, Intel Xeon).", "HSE06 single point, 4 runs (164 atoms): 344 to 856 s each on 16 vCPUs (AMD EPYC, Intel Xeon)."]}